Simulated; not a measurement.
{"formula": "MgAs2Te4", "space_group": "R-3m", "property": "electronic permittivity and Born charges", "method": {"name": "HSE06 perturbation theory, with the ions held, on the structure from r²SCAN+rVV10", "program": "dft", "known_error": "In our tests of HSE06 on 19 crystals without moments, the electronic permittivity was typically 2% from the measured one, and at worst 35% too low."}, "notes": ["The structure's stability wasn't tested in HSE06.", "The values leave out spin–orbit coupling.", "The remaining notes are on the crystal's structure and ground state.", "Without spin–orbit coupling, a narrow gap in r²SCAN+rVV10 of a compound of Sb, Te, Hg or Tl can be too wide as well as too narrow."], "caution": "Some of these results are doubtful; see the notes after them.", "structure": {"cell": {"a": 4.106, "c": 40.143}, "sites": [["Mg", "3a", 0, 0, 0], ["As", "6c", 0, 0, 0.423], ["Te", "6c", 0, 0, 0.1276], ["Te", "6c", 0, 0, 0.2904]], "relaxed_in": "r²SCAN+rVV10", "starting_structure": "a calculated one from the Alexandria database"}, "values": {"electronic_permittivity": null, "refractive_index": null, "principal_refractive_indices": null, "birefringence": null, "reflectance_below_the_gap": null, "electronic_polarisability_Å3_per_formula_unit": null, "electronic_permittivity_tensor": null, "born_charges_e": null}, "ground_state": {"method": "r²SCAN+rVV10", "program": "dft", "energy_above_hull_meV_per_atom": 55, "magnetic_order": "none"}, "notes_on_the_results": {"notes": ["Those differ slightly, which adds to the error of any difference between the runs, and can by itself fail a check.", "The numbers that follow are only as calculated, and are too unsure to count as results. The response to a field didn't converge with the k-points of our usual mesh, and no finer one was run.", "Electronic permittivity ε∞, with the ions held: 23.22 in the plane of a and b and 12.73 along c, with a mean of 19.72. Well below the gap and above the vibrations, the mean gives a refractive index of 4.441, and the birefringence is 1.251, with the lower index for a field along c.", "Born charges in e, as means over directions: Mg +4.12, As +6.06 (principal values +2.05, +8.06 and +8.06), Te1 −3.12 (principal values −4.46, −4.46 and −0.45), Te2 −4.99 (principal values −5.62, −5.62 and −3.75).", "Where the gap without exact exchange is narrow or closed, as it is here, HSE06's electronic permittivity can be far off."]}, "run_times": {"this_property": ["HSE06 single point (7 atoms, 49 k-points): 6 s on 16 vCPUs (AMD EPYC).", "HSE06 DFPT permittivity and Born charges with their ground state (7 atoms, 49 k-points): 23 min on 16 vCPUs (Intel Xeon).", "r²SCAN DFPT permittivity and Born charges with their ground state (7 atoms, 49 k-points): 4.2 min on 4 vCPUs (Intel Xeon).", "r²SCAN DFPT permittivity and Born charges with their ground state (7 atoms, 128 k-points, 432-point k-mesh for the density and further k-points of its own for the field's response): 34 s on 16 vCPUs (AMD EPYC).", "Together these used 6.7 vCPU-hours."]}}